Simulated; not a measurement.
{"material": "ErH₂ on AlAs(110)", "family": "metallic compounds on III–V and II–VI semiconductors", "design": {"semiconductor": "AlAs", "face": "(110)", "contact": "ErH2"}, "name": "ErH₂ on AlAs(110)", "semiconductor": "AlAs", "semiconductor_face": "(110)", "contact": "ErH2", "contact_structure": "relaxed from COD 9009012", "contact_space_group": "Fm-3m", "spin": "none, so any magnetic order is left out", "terminating_element": null, "segregated_element": null, "method": "Periodic cells of alternating semiconductor and contact, each with two interfaces and its own orientation of the contact, which takes the strain. The learned potential PET-MAD chose each cell's endings and arrangement. Our DFT code then relaxed all but the semiconductor's middle in r²SCAN (PAW, 480 eV). A barrier joins r²SCAN's Fermi level to the bulk's HSE06 band edges through the electrostatic potential in that middle, with spin–orbit coupling in the valence edge. It and the interface energy are means of the cell's two interfaces. The interface energy is against the bulk semiconductor and the strained contact, whose strain energy is the learned potential's, at the chemical potentials given, and against the pure element for any added atoms. A relaxation has settled once its forces are under 0.12 eV/Å and the next step promises under 0.03 eV, or once they are under 0.35 eV/Å and two steps have gained under 0.03 eV.", "check_against_measurements": {"summary": "This method failed its comparison with measurements on such contacts. Against 47 published barriers of cleanly laid contacts on III–V crystals, nearly all pure metals and two on an antimony-covered face, it was 0.30 eV off (root mean square), and 0.19 eV too low on average. The difference between two contacts on one crystal was 0.22 eV off, which is worse than the 0.17 eV of predicting none, though the difference between two semiconductors under one metal did beat that. These compounds, the ordered alloys and interface energies are unchecked. So these values are this method's, and aren't known to be a real contact's.", "properties": {}}, "known_limit": "Where our DFT code holds a lanthanide's 4f shell in the core, it uses pslibrary's PAW files with an added f projector. That projector was set by agreement with VASP, so a repeat in VASP isn't wholly independent.", "notes": ["with one cell, the barrier is that of the arrangement found, and another search could give a different one", "arsenic's chemical potential is against its layers as r²SCAN relaxed them, which lie much further apart than in grey arsenic", "the 4f electrons of Er are held in the core, as for a trivalent atom", "every interface is clean and at 0 K; the search lets the outer 3 to 4 Å of each crystal mix, which for a reactive metal can take up most or all of the contact, as that may be only 11 Å thick", "the search is short and can miss the lowest arrangement, and the barriers have no image lowering or band bending", "the k-mesh is shifted to leave out the zone's centre, so states at a band's very edge aren't sampled; a negative barrier means that the Fermi level lies in the band, and its size is rough", "VASP supplied the band edges' small steps from the k-mesh to the true extrema, and the spin–orbit shift", "the learned potential was given Y in place of Er"], "caution": "Some of these results are doubtful; see the notes after them.", "electron_barrier_eV": 0.66, "hole_barrier_eV": 1.33, "hse06_band_gap_eV": 1.99, "interface_energy_J_per_m2": 0.32, "values_are": "means over the cells", "cells_without_a_result": 0, "barrier_standard_error_eV": 0.41, "barrier_standard_error_is": "from the difference between a cell's two interfaces", "chemical_potentials_against_the_elements_eV": {"Al": -0.63, "As": -0.63, "Er": -1.21, "H": -0.61}, "cells": [{"contact_face": "(110)", "contact_strains_percent": [-3.6, -3.6], "area_angstrom2": 68.4, "formula": "H56Al35As40Er28", "electron_barrier_eV": 0.66, "hole_barrier_eV": 1.33, "interface_energy_J_per_m2": 0.32, "rough_electron_barriers_at_the_semiconductors_upper_and_lower_faces_from_the_field_in_its_middle_eV": [0.24, 1.07], "k_mesh": [4, 4, 1], "largest_force_eV_per_angstrom": 0.111, "relaxation_settled": true, "thickest_mixed_layer_angstrom": 1.3, "contact_atoms": 84, "contact_atoms_over_3.6_angstrom_from_the_semiconductors": 51, "structure_from_the_learned_potential": {"lattice_angstrom": [[4.014, 5.676, 0.0], [-8.028, 5.676, 0.0], [-2.577, -2.004, 38.895]], "species": ["H", "H", "H", "H", "H", "Er", "H", "H", "Er", "H", "Er", "Er", "H", "H", "H", "H", "H", "H", "Er", "H", "Er", "Er", "As", "H", "Er", "As", "Al", "As", "As", "Al", "As", "Al", "As", "As", "Al", "Al", "Al", "Al", "Al", "As", "As", "As", "Al", "As", "Al", "As", "Al", "As", "Al", "As", "Al", "As", "Al", "As", "Al", "As", "Al", "As", "Al", "As", "Al", "As", "Al", "As", "Al", "As", "Al", "As", "Al", "As", "Al", "As", "Al", "As", "Al", "As", "Al", "As", "Al", "As", "Al", "As", "Al", "As", "As", "As", "Al", "Al", "Al", "As", "Al", "Al", "As", "As", "Al", "As", "Er", "As", "As", "Er", "As", "Er", "H", "Er", "H", "H", "H", "H", "Er", "H", "H", "H", "H", "Er", "Er", "Er", "H", "H", "H", "H", "H", "H", "Er", "Er", "Er", "Er", "H", "H", "H", "H", "H", "H", "H", "H", "H", "Er", "Er", "Er", "Er", "H", "H", "H", "H", "H", "H", "H", "H", "Er", "Er", "Er", "Er", "H", "H", "H", "H", "H", "H", "H", "H"], "cartesian_positions_angstrom": [[0.577, 1.082, -16.57], [-1.362, 2.512, -16.549], [2.67, 3.957, -16.537], [-3.368, 3.927, -16.468], [-3.434, 8.278, -16.484], [-3.348, 6.067, -16.434], [-1.248, 6.674, -16.433], [0.55, 5.374, -16.415], [-1.336, 8.847, -16.299], [-5.418, 5.361, -16.189], [0.602, 3.158, -16.187], [2.623, 6.14, -16.146], [-5.748, 7.57, -15.408], [-3.933, 10.945, -15.002], [-0.957, 3.934, -14.781], [1.64, 4.562, -14.721], [1.344, 7.217, -14.587], [-2.362, 9.608, -14.635], [-4.423, 9.008, -14.532], [-0.173, 1.725, -14.467], [-0.283, 5.863, -14.339], [-6.197, 5.93, -14.008], [-2.809, 6.835, -13.806], [-5.869, 7.983, -13.192], [-1.793, 2.696, -12.875], [-4.218, 4.182, -12.407], [-2.112, 8.408, -11.941], [-3.922, 10.13, -11.973], [0.08, 4.518, -11.948], [2.03, 3.151, -11.725], [2.019, 7.244, -10.16], [-4.032, 5.489, -10.209], [-5.954, 7.084, -10.019], [-2.079, 6.99, -9.973], [-4.051, 11.489, -9.938], [0.062, 5.785, -9.909], [-1.999, 2.846, -8.066], [-2.033, 8.495, -8.031], [-5.991, 8.527, -8.004], [-4.037, 4.231, -8.073], [-4.005, 9.958, -8.022], [0.024, 4.254, -8.0], [-4.014, 5.676, -6.021], [-2.007, 7.095, -6.021], [0.0, 0.0, -6.021], [-6.021, 7.095, -6.021], [0.0, 5.676, -6.021], [-2.007, 1.419, -6.021], [-2.007, 8.514, -4.014], [-4.014, 4.257, -4.014], [2.007, 2.838, -4.014], [-4.014, 9.934, -4.014], [-2.007, 2.838, -4.014], [0.0, 4.257, -4.014], [-4.014, 5.676, -2.007], [-2.007, 7.095, -2.007], [0.0, 0.0, -2.007], [-6.021, 7.095, -2.007], [0.0, 5.676, -2.007], [-2.007, 1.419, -2.007], [-2.007, 8.514, 0.0], [-4.014, 4.257, 0.0], [2.007, 2.838, 0.0], [-4.014, 9.934, 0.0], [-2.007, 2.838, 0.0], [0.0, 4.257, 0.0], [-4.014, 5.676, 2.007], [-2.007, 7.095, 2.007], [0.0, 0.0, 2.007], [-6.021, 7.095, 2.007], [0.0, 5.676, 2.007], [-2.007, 1.419, 2.007], [-2.007, 8.514, 4.014], [-4.014, 4.257, 4.014], [2.007, 2.838, 4.014], [-4.014, 9.934, 4.014], [-2.007, 2.838, 4.014], [0.0, 4.257, 4.014], [-4.014, 5.676, 6.021], [-2.007, 7.095, 6.021], [0.0, 0.0, 6.021], [-6.021, 7.095, 6.021], [0.0, 5.676, 6.021], [-2.007, 1.419, 6.021], [0.014, 4.25, 7.989], [-4.086, 4.18, 7.958], [-2.028, 2.873, 7.984], [-6.002, 8.569, 7.967], [-2.028, 8.4, 8.08], [-3.985, 9.989, 8.234], [0.198, 5.64, 9.973], [-4.238, 5.5, 9.974], [-5.974, 7.245, 9.985], [-2.037, 6.76, 10.056], [3.883, 6.033, 10.182], [-2.123, 1.744, 10.101], [-3.664, 8.719, 11.218], [0.46, 4.57, 12.148], [-4.858, 4.305, 12.006], [-2.179, 3.674, 12.371], [3.657, 5.277, 12.589], [-0.81, 7.067, 12.776], [-4.699, 7.683, 12.809], [-6.768, 7.503, 12.744], [-2.737, 8.045, 13.076], [-2.861, 1.899, 13.202], [-2.255, 5.653, 13.451], [-0.616, 2.452, 13.669], [-3.814, 6.745, 14.521], [-2.125, 3.451, 14.746], [-5.924, 6.334, 14.573], [0.021, 6.284, 14.897], [-6.494, 8.255, 14.89], [-2.259, 9.918, 14.457], [0.027, 4.074, 14.992], [2.199, 6.767, 14.814], [-1.756, 7.717, 14.856], [-7.973, 5.564, 15.316], [-4.222, 4.739, 15.133], [-3.944, 8.816, 15.034], [1.951, 4.79, 15.285], [-0.69, 2.393, 16.123], [-4.83, 9.662, 16.776], [-1.006, 6.975, 16.81], [-6.98, 6.918, 16.712], [-2.952, 4.013, 16.762], [1.107, 7.491, 16.761], [-2.749, 10.464, 16.813], [-0.894, 4.794, 16.847], [-4.917, 7.449, 16.738], [1.097, 3.433, 16.946], [-3.007, 6.15, 16.656], [3.034, 6.112, 17.016], [-0.912, 9.074, 16.896], [-2.901, 8.284, 17.222], [-3.904, 6.916, 18.647], [0.08, 4.071, 18.764], [-1.945, 9.698, 18.676], [2.076, 6.875, 18.754], [2.132, 4.721, 18.771], [-1.842, 7.533, 18.815], [0.117, 1.906, 18.662], [-3.902, 4.752, 18.666], [-5.971, 6.219, 18.66], [-1.973, 3.366, 18.673], [-4.035, 9.083, 18.816], [0.024, 6.225, 18.706], [-2.928, 4.049, 20.577], [-6.932, 6.912, 20.541], [-0.922, 6.879, 20.627], [-4.955, 9.722, 20.65], [-4.843, 7.546, 20.671], [-0.875, 4.706, 20.673], [-2.9, 10.42, 20.628], [1.152, 7.558, 20.676], [-0.962, 9.053, 20.61], [3.046, 6.224, 20.656], [-2.99, 6.212, 20.619], [1.013, 3.388, 20.645]]}, "structure_relaxed_in_r2scan": {"lattice_angstrom": [[4.014, 5.676, 0.0], [-8.028, 5.676, 0.0], [-2.559, -1.961, 38.601]], "species": ["H", "H", "H", "H", "H", "Er", "H", "H", "Er", "H", "Er", "Er", "H", "H", "H", "H", "H", "H", "Er", "H", "Er", "Er", "As", "H", "Er", "As", "Al", "As", "As", "Al", "As", "Al", "As", "As", "Al", "Al", "Al", "Al", "Al", "As", "As", "As", "Al", "As", "Al", "As", "Al", "As", "Al", "As", "Al", "As", "Al", "As", "Al", "As", "Al", "As", "Al", "As", "Al", "As", "Al", "As", "Al", "As", "Al", "As", "Al", "As", "Al", "As", "Al", "As", "Al", "As", "Al", "As", "Al", "As", "Al", "As", "Al", "As", "As", "As", "Al", "Al", "Al", "As", "Al", "Al", "As", "As", "Al", "As", "Er", "As", "As", "Er", "As", "Er", "H", "Er", "H", "H", "H", "H", "Er", "H", "H", "H", "H", "Er", "Er", "Er", "H", "H", "H", "H", "H", "H", "Er", "Er", "Er", "Er", "H", "H", "H", "H", "H", "H", "H", "H", "H", "Er", "Er", "Er", "Er", "H", "H", "H", "H", "H", "H", "H", "H", "Er", "Er", "Er", "Er", "H", "H", "H", "H", "H", "H", "H", "H"], "cartesian_positions_angstrom": [[0.632, 0.954, -16.329], [-1.353, 2.422, -16.449], [2.681, 3.893, -16.446], [-3.428, 3.9, -16.358], [-3.5, 8.216, -16.374], [-3.325, 6.021, -16.346], [-1.242, 6.597, -16.342], [0.552, 5.306, -16.386], [-1.397, 8.788, -16.221], [-5.404, 5.365, -16.112], [0.576, 3.105, -16.156], [2.586, 6.07, -16.168], [-5.806, 7.631, -15.316], [-4.222, 10.965, -14.756], [-0.93, 3.88, -14.747], [1.595, 4.45, -14.718], [1.515, 6.972, -14.409], [-2.518, 9.704, -14.741], [-4.463, 8.982, -14.484], [-0.106, 1.775, -14.372], [-0.235, 5.797, -14.419], [-6.422, 5.978, -14.138], [-2.596, 7.017, -13.865], [-5.764, 7.847, -13.097], [-1.844, 2.754, -12.888], [-4.217, 4.324, -12.486], [-2.035, 8.485, -11.944], [-3.907, 10.117, -11.954], [0.105, 4.472, -11.979], [2.05, 3.116, -11.702], [2.013, 7.256, -10.188], [-4.014, 5.535, -10.245], [-5.952, 7.089, -9.973], [-2.045, 7.026, -9.999], [-4.051, 11.504, -9.953], [0.061, 5.768, -9.96], [-2.002, 2.848, -8.082], [-2.02, 8.506, -8.039], [-5.993, 8.54, -7.994], [-4.026, 4.255, -8.089], [-4.002, 9.969, -8.024], [0.018, 4.267, -8.008], [-4.014, 5.676, -6.021], [-2.007, 7.095, -6.021], [0.0, 0.0, -6.021], [-6.021, 7.095, -6.021], [0.0, 5.676, -6.021], [-2.007, 1.419, -6.021], [-2.007, 8.514, -4.014], [-4.014, 4.257, -4.014], [2.007, 2.838, -4.014], [-4.014, 9.934, -4.014], [-2.007, 2.838, -4.014], [0.0, 4.257, -4.014], [-4.014, 5.676, -2.007], [-2.007, 7.095, -2.007], [0.0, 0.0, -2.007], [-6.021, 7.095, -2.007], [0.0, 5.676, -2.007], [-2.007, 1.419, -2.007], [-2.007, 8.514, 0.0], [-4.014, 4.257, 0.0], [2.007, 2.838, 0.0], [-4.014, 9.934, 0.0], [-2.007, 2.838, 0.0], [0.0, 4.257, 0.0], [-4.014, 5.676, 2.007], [-2.007, 7.095, 2.007], [0.0, 0.0, 2.007], [-6.021, 7.095, 2.007], [0.0, 5.676, 2.007], [-2.007, 1.419, 2.007], [-2.007, 8.514, 4.014], [-4.014, 4.257, 4.014], [2.007, 2.838, 4.014], [-4.014, 9.934, 4.014], [-2.007, 2.838, 4.014], [0.0, 4.257, 4.014], [-4.014, 5.676, 6.021], [-2.007, 7.095, 6.021], [0.0, 0.0, 6.021], [-6.021, 7.095, 6.021], [0.0, 5.676, 6.021], [-2.007, 1.419, 6.021], [0.035, 4.282, 8.027], [-4.07, 4.184, 7.963], [-2.002, 2.869, 8.027], [-5.99, 8.571, 7.991], [-2.018, 8.397, 8.112], [-3.973, 9.996, 8.224], [0.212, 5.685, 10.034], [-4.212, 5.476, 10.005], [-5.947, 7.25, 10.02], [-2.026, 6.764, 10.094], [3.907, 6.014, 10.183], [-2.076, 1.772, 10.171], [-3.65, 8.66, 11.308], [0.326, 4.572, 12.2], [-4.939, 4.15, 11.913], [-2.301, 3.698, 12.569], [3.7, 5.269, 12.569], [-0.872, 7.03, 12.916], [-4.724, 7.614, 12.827], [-6.792, 7.541, 12.748], [-2.768, 8.092, 13.148], [-2.892, 1.866, 13.236], [-2.513, 5.76, 13.281], [-0.659, 2.446, 13.633], [-3.838, 6.801, 14.597], [-2.086, 3.467, 14.776], [-5.93, 6.32, 14.56], [0.028, 6.254, 14.894], [-6.458, 8.278, 14.794], [-2.244, 9.926, 14.465], [0.055, 4.022, 15.026], [2.242, 6.722, 14.786], [-1.729, 7.698, 14.848], [-7.935, 5.568, 15.244], [-4.176, 4.734, 15.005], [-3.929, 8.865, 15.046], [1.965, 4.764, 15.248], [-0.544, 2.258, 15.925], [-4.837, 9.678, 16.767], [-0.99, 6.955, 16.765], [-6.941, 6.876, 16.69], [-3.01, 4.057, 16.696], [1.122, 7.531, 16.683], [-2.788, 10.437, 16.758], [-0.907, 4.741, 16.781], [-4.916, 7.492, 16.68], [1.083, 3.405, 16.846], [-2.992, 6.155, 16.646], [3.023, 6.124, 16.896], [-0.936, 9.046, 16.77], [-2.886, 8.256, 17.1], [-3.907, 6.905, 18.565], [0.084, 4.059, 18.662], [-1.936, 9.681, 18.553], [2.066, 6.86, 18.632], [2.125, 4.72, 18.638], [-1.844, 7.522, 18.712], [0.107, 1.892, 18.542], [-3.914, 4.742, 18.548], [-5.953, 6.178, 18.528], [-1.963, 3.35, 18.56], [-3.987, 9.054, 18.719], [0.029, 6.2, 18.595], [-2.942, 4.047, 20.424], [-6.926, 6.896, 20.38], [-0.933, 6.861, 20.503], [-4.97, 9.719, 20.459], [-4.876, 7.566, 20.539], [-0.906, 4.706, 20.498], [-2.908, 10.402, 20.491], [1.127, 7.564, 20.513], [-0.958, 9.018, 20.462], [3.055, 6.203, 20.511], [-2.982, 6.206, 20.472], [1.021, 3.366, 20.517]]}}], "notes_on_the_results": {"notes": ["in cell 1 the two interfaces together are rich in the semiconductor's anions, as the search could choose among a face's endings and add atoms; a real contact with fewer to draw on could have another barrier", "the chemical potentials given are in the middle of the range that the two crystals allow; the search could add or remove atoms at those, as if from a reservoir, and the interface energy includes what that gained; had the two crystals been their only source, with pure elements left over, the same cells would give about 0.7 J/m², or less if those elements reacted in turn"]}, "run_times": ["structure search with the learned potential PET-MAD (159 atoms): 1,006 s on 16 vCPUs (AMD EPYC).", "r²SCAN relaxation in our DFT code (159 atoms): 188 s on 16 vCPUs (Intel Xeon).", "r²SCAN single point in our DFT code (159 atoms): 477 s on 16 vCPUs (AMD EPYC)."]}